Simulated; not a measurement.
{"formula": "TiGa2", "space_group": "I4_1/amd", "property": "surface energy and work function", "of": {"face": "(1 1 6)", "termination": "TiGa2, with TiGa2 at 2.28 Å beneath it as cut"}, "method": {"name": "r²SCAN on a slab", "program": "dft", "known_error": "In our r²SCAN tests, work functions were 0.2 eV too low on average and up to 0.7 (37 faces of 16 crystals), and five elements' mean surface energies within 21% of measurement; compounds' are untested."}, "notes": ["The surface stress is rough: in our test on one face of a metal, it went from 0.8 to 1.9 N/m with the mesh and the thickness.", "The cut breaks 24.7 Ti–Ga (2.68 to 2.85 Å), 17.3 Ga–Ga (2.63 to 2.91 Å) and 2.5 Ti–Ti (3.07 Å) bonds per nm², for the two new faces together.", "The slab is bare and stoichiometric. A learned potential (PET-OMat) chose its cut and starting positions, from which r²SCAN relaxed it. A reconstruction may have been missed, and no other thickness was tried."], "structure": {"origin_choice": 2, "cell": {"a": 3.904, "c": 24.231}, "sites": [["Ti", "8e", 0, 0.25, 0.299], ["Ga", "8e", 0, 0.25, 0.1245], ["Ga", "8e", 0, 0.25, 0.7865]], "relaxed_in": "r²SCAN", "starting_structure": "a calculated one from the Materials Project", "slab": {"atoms": 60, "thickness_A": 11.4, "surface_cell": {"a": 5.52, "b": 14.68, "gamma": 90.0}}}, "values": {"surface_energy_J_per_m2": 1.26, "work_function_eV": 4.43, "tensile_surface_stress_averaged_over_directions_N_per_m": 2.9, "outer_atoms_move_out_from_slab_middle_A": {"Ti": {"least": -0.19, "greatest": -0.09}, "Ga": {"least": 0.15, "greatest": 0.3}}}, "ground_state": {"method": "r²SCAN", "program": "dft", "energy_above_hull_meV_per_atom": 0, "magnetic_order": "none"}, "run_times": {"this_property": ["The learned potential PET-OMat, first guess at the structure, which DFT may not use (12 atoms): 12 s on 4 vCPUs (AMD EPYC).", "The learned potential PET-OMat, screening and relaxations of candidate slabs, 3 runs (at most 112 atoms): from 27 s (1 face) to 2.8 min (14 faces) on 16 vCPUs (AMD EPYC), summing to 4.1 min.", "r²SCAN relaxation in a fixed cell (60 atoms, 21 k-points, cell with vacuum, 5 steps): 4 s on one H100 GPU.", "r²SCAN relaxation in a fixed cell (12 atoms, 100 k-points, cell with vacuum, 4 steps): 22 s on 4 vCPUs (Intel Xeon 6975P-C).", "r²SCAN relaxation in a fixed cell (36 atoms, 30 k-points, cell with vacuum, 6 steps): 61 s on 16 vCPUs (AMD EPYC).", "r²SCAN single point, 5 runs: from 36 s (12 atoms, 196 k-points, cell with vacuum) to 6.1 min (60 atoms, 40 k-points, cell with vacuum) on 4 vCPUs, summing to 13 min.", "r²SCAN single point (36 atoms, 70 k-points, cell with vacuum): 54 s on 16 vCPUs (AMD EPYC).", "Together these used 2.5 vCPU-hours and 4 s of an H100.", "These runs were for 3 cuts of its faces together."]}}